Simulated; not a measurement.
{"formula": "Sc4Ru2In5", "space_group": "P2/m", "property": "orbital make-up of the electronic states", "method": {"name": "r²SCAN, with Löwdin's projections of the states", "program": "our DFT code", "known_error": "In our tests on 61 crystals, our DFT code and VASP agreed within 0.05 eV on a centre and 1 point on a share nine times in ten, but another choice of orbitals often changes a share by 10 to 60% of itself, and typically moves a centre by 0.1 eV, or by 0.3 for an early metal's d and 0.7 for a metal's p."}, "notes": ["Our DFT code projects the states on free atoms' orbitals, made orthogonal by Löwdin's method, and our own script averages over energy, so counts and shares are approximate.", "A shell's centre is the mean energy of the middle 80% of its filled states, over all its element's atoms, and its marks are the means around their 10% and 90% points. Its count includes its share of the bonds, so a formally empty shell has one too.", "Energies are from the Fermi level, and states are counted down to −12 eV, or −17 for Sc 3d, In 5s and In 5p. A shell may have gaps between its marks, so its centre is a mean and needn't be a level. Weight in a distant band can pull a mark far out, and the centre too.", "Densities of states are of both spins, and are converged to about 5%, except beside narrow peaks and in dips. Those at the Fermi level are averaged over about 0.1 eV, so beside a steep edge they take in its tail.", "The rest of the states lies in shells that aren't named, such as most elements' outer s, or in no orbital, as between the atoms. Most metals' empty p shells aren't projected on, so their neighbours' counts and shares take in part of that weight.", "The d shell of Sc is wide enough to take in part of the neighbours' states, so its weight in the filled states and at the Fermi level can be too high.", "These states are calculated without spin–orbit coupling, which would split In 5p."], "structure": {"cell": {"a": 7.574, "b": 3.277, "c": 9.409, "beta": 95.28}, "sites": [["Sc", "2m", 0.2991, 0, 0.5576], ["Sc", "2m", 0.3229, 0, 0.1476], ["Ru", "2n", 0.4168, 0.5, 0.3537], ["In", "1b", 0, 0.5, 0], ["In", "2n", 0.0446, 0.5, 0.333], ["In", "2n", 0.3285, 0.5, 0.8476]], "relaxed_in": "r²SCAN", "starting_structure": "a calculated one from the Open Quantum Materials Database"}, "values": {"filled_shells": {"Sc 3d": {"electrons_per_atom": 1.8, "centre_eV": -1.87, "lower_mark_eV": -4.3, "upper_mark_eV": -0.3}, "Ru 4d": {"electrons_per_atom": 7.5, "centre_eV": -2.11, "lower_mark_eV": -3.4, "upper_mark_eV": -0.9}, "In 5s": {"electrons_per_atom": 1.2, "centre_eV": -5.62, "lower_mark_eV": -8.2, "upper_mark_eV": -1.9}, "In 5p": {"electrons_per_atom": 2.2, "centre_eV": -2.73, "lower_mark_eV": -6.6, "upper_mark_eV": -0.5}}, "states_at_the_fermi_level_per_eV_per_atom": 0.62, "mean_states_per_eV_per_atom_in_ranges_from_the_fermi_level": {"−1.5 to 0 eV": 0.75, "−0.3 to 0 eV": 0.63, "0 to 0.3 eV": 0.62, "0 to 1.5 eV": 0.49}, "shares_at_the_fermi_level_percent": {"Sc 3d": 40, "In 5p": 32, "Ru 4d": 15, "In 5s": 4, "the rest": 9}, "states_at_the_fermi_level_per_eV_per_atom_of_its_element": {"Sc 3d": 0.67, "Ru 4d": 0.52, "In 5s": 0.048, "In 5p": 0.43}}, "ground_state": {"method": "r²SCAN", "program": "our DFT code", "energy_above_hull_meV_per_atom": 32, "magnetic_order": "none"}, "notes_on_the_results": {"notes": ["Within 1.5 eV of the Fermi level the density of states, per eV and atom and averaged over about 0.1 eV, is highest (1.18) at −1.35 eV. Within 1.5 eV of the Fermi level it is lowest (0.35) at +1.00 eV."]}, "run_times": {"this_property": ["Our DFT code, r²SCAN single point with density of states (11 atoms, 220 k-points, 1,260-point k-mesh for the density of states): 42 s on 16 vCPUs (AMD EPYC)."]}}